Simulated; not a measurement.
{"formula": "C2H6CoO6", "space_group": "P2_1/c", "property": "altermagnetism and spin splitting", "method": {"name": "r²SCAN+U+rVV10 (U = 2.3 eV on Co)", "program": "dft", "known_error": "Its classing of a given order agreed with a second analysis for all 137 antiferromagnets in our tests, and r²SCAN overstated the largest splitting by 40% in the one metal that we set against photoemission (Yang et al., arXiv:2405.12575)."}, "notes": ["These values belong to the calculated collinear order, which may well not be the real one, and another order would have others.", "The remaining notes are on the crystal's structure and ground state.", "In our tests on oxides, the gap in r²SCAN with a U missed measured ones by 0.5 eV on average, and was about as often too wide as too narrow.", "r²SCAN+U+rVV10 can choose the wrong magnetic order, or give one to a crystal that really has none."], "caution": "Some of these results are doubtful; see the notes after them.", "values": {"is_altermagnet": true, "largest_spin_moment_within_a_sphere_μB": 2.63, "wave_type": "d", "mean_splitting_in_the_top_1_eV_of_filled_states_eV": 0.009, "mean_splitting_in_the_bottom_1_eV_of_empty_states_eV": 0.005, "largest_splitting_in_those_filled_states_eV": 0.059, "is_clearly_below_other_sorts_of_order": false, "best_other_order_less_best_altermagnet_meV_per_magnetic_atom": 0.1}, "structure": {"cell": {"a": 8.612, "b": 7.022, "c": 9.19, "beta": 97.24}, "sites": [["Co", "2a", 0, 0, 0], ["Co", "2d", 0.5, 0, 0.5], ["H", "4e", 0.036, 0.1563, 0.2759], ["H", "4e", 0.1699, 0.0347, 0.616], ["H", "4e", 0.2029, 0.0956, 0.2351], ["H", "4e", 0.2628, 0.6134, 0.446], ["H", "4e", 0.2886, 0.1054, 0.9802], ["H", "4e", 0.4139, 0.7345, 0.7402], ["C", "4e", 0.1722, 0.6078, 0.0664], ["C", "4e", 0.472, 0.2066, 0.2149], ["O", "4e", 0.0608, 0.7187, 0.0821], ["O", "4e", 0.0941, 0.1195, 0.1944], ["O", "4e", 0.2201, 0.0146, 0.9216], ["O", "4e", 0.2868, 0.6504, 0.9991], ["O", "4e", 0.4056, 0.0922, 0.2919], ["O", "4e", 0.4141, 0.2415, 0.5882]], "relaxed_in": "r²SCAN+U+rVV10 (U = 2.3 eV on Co)", "starting_structure": "a measured one from the Crystallography Open Database"}, "ground_state": {"method": "r²SCAN+U+rVV10", "program": "dft", "energy_above_hull_meV_per_atom": 82, "magnetic_order": "antiferromagnetic"}, "notes_on_the_results": {"notes": ["In the calculated order, spins are parallel out to 5.56 Å, and opposed in all of the Co1–Co1 pairs at 5.78 Å and in all of the Co2–Co2 pairs at 5.78 Å. An element's sites are numbered as they come in the structure. The real crystal's pattern can be another.", "It is an altermagnet, of d-wave type. No translation or inversion takes one spin's atoms to the other's, but a twofold screw rotation does. So the two spins' bands are split, with a sign that changes across two surfaces through Γ. Of the orders that were searched, the best that isn't an altermagnet lies within 0.5 meV per Co of it, which is too close to rank. That compares the best order of each sort on the structure and k-points of the search's rougher runs, and so leaves out what each gains by relaxing. An order that alternates from cell to cell is no altermagnet. For each of the 7 distinct ways to double the cell, the one that is most like this order was also run, with no atom moved from this order's own relaxed structure. The lowest of those, which alternates across the (100) planes, lies within 0.5 meV per Co of it, which is too close to rank. The energy that is given for the best other order counts the lowest of the doubled cells too.", "The splittings leave out spin–orbit coupling, and are between each band and the same band of the other spin at its k-point. A mean splitting is over a mesh of 251 k-points that is skewed to keep off the planes where symmetry allows no splitting. The largest splitting found in the top 1 eV of the filled states is 0.059 eV, between −0.24 and −0.18 eV from the valence top, at a point near k = (0.14, 0.2, −0.35). Bands are paired in order of energy, which understates a splitting where they cross. Here k is in the reciprocal axes of the conventional cell."]}, "run_times": {"this_property": ["r²SCAN+U+rVV10 single point with band energies (60 atoms, 72 k-points, bands at 125 k-points, spin-polarised): 2.2 min on 16 vCPUs (AMD EPYC).", "r²SCAN+U+rVV10 single point, 8 runs (spin-polarised): from 37 s (60 atoms, 48 k-points) to 89 s (120 atoms, 24 k-points) on 16 vCPUs (AMD EPYC), summing to 8.8 min.", "Together these used 2.9 vCPU-hours."]}}